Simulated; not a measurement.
{"formula": "SbICl6", "space_group": "P-1", "property": "band gap", "method": {"name": "HSE06, without phonons or spin–orbit coupling, but for the values that name the coupling", "program": "dft", "known_error": "In our tests on 31 oxides and halides of Zn, Cd, Ga, In, Ge, Sn or Sb, HSE06's gap was nearly always narrower than the measured one, by 0.55 eV on average."}, "notes": ["The change that spin–orbit coupling makes to the gap is from HSE06 made self-consistent with it."], "caution": "The crystal's structure or ground state is in some doubt; see the notes after the results.", "structure": {"cell": {"a": 6.538, "b": 7.08, "c": 6.817, "alpha": 105.85, "beta": 93.8, "gamma": 120.81}, "sites": [["Sb", "1a", 0, 0, 0], ["I", "1g", 0, 0.5, 0.5], ["Cl", "2i", 0.1433, 0.7247, 0.8989], ["Cl", "2i", 0.2328, 0.2083, 0.7959], ["Cl", "2i", 0.346, 0.2343, 0.2897]], "relaxed_in": "r²SCAN+rVV10", "starting_structure": "a calculated one from the Alexandria database"}, "values": {"band_gap_eV": 2.27, "gap_type": "direct", "valence_top_at": "Γ", "conduction_bottom_at": "Γ", "least_direct_gap_eV": 2.27, "band_gap_with_spin_orbit_eV": 2.05, "gap_type_with_spin_orbit": "indirect", "least_direct_gap_with_spin_orbit_eV": 2.14}, "ground_state": {"method": "r²SCAN+rVV10", "program": "dft", "energy_above_hull_meV_per_atom": 38, "band_gap_eV": 1.53, "band_gap_with_spin_orbit_eV": 1.35, "magnetic_order": "none"}, "notes_on_the_results": {"notes": ["The remaining notes are on the crystal's structure and ground state.", "The crystal's relaxation moved far from the starting structure."]}, "run_times": {"this_property": ["HSE06 single point with band energies, 2 runs (8 atoms): 8 s (18 k-points, bands at 1 k-point) and 10 s (48 k-points, bands at 4 k-points) on 16 vCPUs (Intel Xeon).", "HSE06+SOC single point with band energies (8 atoms, 18 k-points, bands at 1 k-point): 43 s on 16 vCPUs (Intel Xeon).", "Together these used 16 vCPU-minutes."]}}